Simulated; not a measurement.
{"formula": "Sr2TaN3", "space_group": "C2/c", "property": "spin–orbit splittings at the band edges", "method": {"name": "r²SCAN with spin–orbit coupling", "program": "dft", "known_error": "In our tests on 11 semiconductors with no atom heavier than tellurium, r²SCAN's split-off energies were typically 5% under the measured ones (in Carrier and Wei, arXiv:cond-mat/0403409), while its gaps are usually too narrow, and its spin splittings have had only one test against measurement (Sakano et al., arXiv:1205.3005)."}, "notes": ["The bands, and so the gap, were made self-consistent with spin–orbit coupling, with no atom moved.", "The crystal has an inversion, which with time reversal keeps every level twofold, so no band's spins are split.", "Coordinates of k are in the reciprocal axes of the conventional cell.", "The remaining notes are on the crystal's structure and ground state.", "The gap in r²SCAN is typically 20 to 30% too narrow, by our tests."], "structure": {"cell": {"a": 6.014, "b": 11.275, "c": 12.593, "beta": 92.23}, "sites": [["Sr", "8f", 0.231, 0.116, 0.4234], ["Sr", "8f", 0.2445, 0.2013, 0.8594], ["Ta", "8f", 0.2347, 0.4982, 0.3364], ["N", "4e", 0, 0.5822, 0.25], ["N", "4e", 0, 0.9998, 0.25], ["N", "8f", 0.1714, 0.3373, 0.3745], ["N", "8f", 0.2117, 0.0934, 0.0411]], "relaxed_in": "r²SCAN", "starting_structure": "a measured one from the Crystallography Open Database"}, "values": {"r²SCAN_gap_without_the_coupling_eV": 2.9, "r²SCAN_gap_with_the_coupling_eV": 2.89, "valence_top_at": "near k = (0.06, 1, 0.06)", "conduction_bottom_at": "near k = (0, 0.69, 0)", "valence_spin_splitting_meV": 0, "valence_spin_splitting_coefficient_α_eV_Å": 0, "conduction_spin_splitting_meV": 0, "conduction_spin_splitting_coefficient_α_eV_Å": 0}, "ground_state": {"method": "r²SCAN", "program": "dft", "energy_above_hull_meV_per_atom": 0, "magnetic_order": "none"}, "notes_on_the_results": {"notes": ["Without the coupling, neither edge is a threefold level that lies clear of the other bands, so no split-off energy is given.", "The remaining notes are on the crystal's structure and ground state.", "An estimate puts this formula's other structure higher. It rests on a stored DFT result in the DFT code's r²SCAN+rVV10, shifted by a fit to the scale of the DFT code's r²SCAN. Only the shift depends on a structure that a learned potential relaxed."]}, "run_times": {"this_property": ["r²SCAN+SOC single point with band energies (24 atoms, 24 k-points, with a search for the band edges): 24 min on 16 vCPUs (AMD EPYC)."]}}